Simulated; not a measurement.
{"series": "interstitial In in a stack of amorphous HfO₂ on amorphous InGaZnO₄, by its depth at interface 2, amorphous InGaZnO₄ over amorphous HfO₂", "what_changes": "its depth, and with it the local bonds and strain, and the potential of any built-in field, which in a glass is an accident of this small cell", "about": "These values are gathered from the members' own records, and the series may have further members that aren't given here. A pair of members is compared in the methods that have both. The methods disagree on it if two put it in opposite orders, each by more than any stated margin, and it's otherwise too close to tell if one is within that margin. Signs are counted likewise. A percentage is null where the mean size is within the margin. Agreement between methods doesn't show that they're right.", "quantities": [{"quantity": "the formation energy of charge +2, in eV, with atoms exchanged with their elements and the Fermi level at the valence edge of amorphous InGaZnO₄", "methods_and_checks": ["Plane-wave PAW DFT, with waves that fade out about a cutoff of 510 eV and end at 561, the one k-point (¼, ¼, ¼) and 0.01 eV of Gaussian smearing. The meta-GGA r²SCAN and the screened hybrid HSE06 each relaxed all the atoms, at a fixed lattice. Each cell is a periodic stack of 200 to 350 atoms or so, and a charge's images are corrected for in a model of layered dielectrics. Each charge has the lowest form that a search found near that site with the charge kept at the defect. Where a level lies outside the stack's gap, one of its charges is only metastable, and may lie several eV over a form that gives its carrier to the bands. A layer's band edges are calculated apart, in the same functional on a k-mesh, and lined up by the potential at its inner atoms. They are the bulk material's, and lack a thin layer's confinement, though a monolayer's are those of the lone sheet. A crystal's have r²SCAN's shift from spin–orbit coupling, which nothing else has, and a glass's lie in the tails of its bands. Against 10 measured levels of dangling bonds at Si and SiC under SiO₂, HSE06 was 0.58 eV off on average (28% of the gap). That failed our check, as it did no better between like cases than predicting no change. On Si its +1/0 levels were on average 0.31 eV too low (28%), and its 0/−1 levels 0.13 eV too high (12%). On SiC those of a C adatom over a second-layer C, which may not be the measured centre, were 2.01 eV too high (62%). Against 46 measured levels of main-group defects in bulk crystals, placed in the middle of such stacks' channels, HSE06 gave a value for 43, and was 0.13 eV off on average (7% of the gap). That missed our marks, but beat predicting no change between like cases. Against 24 measured levels of transition metals placed likewise, HSE06 was 0.18 eV off on average (13% of the gap). That passed our check. Against 9 measured levels in insulators, which are less surely assigned, HSE06 gave a value for 7, and was 0.54 eV off on average (8% of the insulator's calculated gap), mostly too low. That missed our marks, but beat predicting no change between like cases. Against 36 measured valence offsets at insulators, HSE06 was 0.73 eV off on average (36% of their size), mostly too low. That missed our marks, but beat predicting no change between like cases. HSE06's isotropic hyperfine couplings were a median of 22% from 9 measured ones. That missed our marks, but beat predicting no change between like cases."], "members": [{"member": "4.0 Å into the amorphous HfO₂ from interface 1, amorphous InGaZnO₄ under amorphous HfO₂ (started beside O254)", "note": "Its own record counts from the other face of amorphous InGaZnO₄, whose edge differs by -0.06 eV in HSE06. In charge +2 the atoms ended in different forms in HSE06 and r²SCAN, so part of their difference is one of structure. A cell of twice the area moves HSE06's energy of charge +2 by -0.21 eV, so the values aren't converged to better than that. In a cell of twice the area, charge +2 relaxed to other bonds, which is part of its change there.", "HSE06": -5.14, "HISS": -6.58, "r²SCAN": -2.79}, {"member": "3.6 Å into the amorphous HfO₂ from interface 2, amorphous InGaZnO₄ over amorphous HfO₂ (started beside O244)", "note": "In HSE06 these atoms have left their sites in the clean stack, by up to 2.0 Å: in charge +3, Hf157. The energies and levels of such a charge include that rearrangement. In HSE06's charge +3 the added atom has pushed one of the stack's own over 2 Å away. The place given is the added atom's, and the trap may lie several Å from it. In HSE06's charge +3 and +2 the atoms that have moved or rebonded reach nearly or right across the cell, so that form may need its own periodic images. ", "HSE06": -3.01, "HISS": -4.17, "r²SCAN": -1.61}, {"member": "1.1 Å into the amorphous InGaZnO₄ from interface 2, amorphous InGaZnO₄ over amorphous HfO₂ (started beside O107)", "note": "In HSE06 these atoms have left their sites in the clean stack, by up to 2.2 Å: in charge +3, Zn53. The energies and levels of such a charge include that rearrangement. In HSE06's charge +3 the added atom has pushed one of the stack's own over 2 Å away. The place given is the added atom's, and the trap may lie several Å from it. A cell of twice the area moves HSE06's energy of charge +2 by -0.18 eV, so the values aren't converged to better than that. In HSE06's charge +1 the atoms that have moved or rebonded reach nearly or right across the cell, so that form may need its own periodic images. ", "HSE06": -3.18, "HISS": -4.38}], "agreement": {"margin": 0.05, "all methods": {"on_each_member's_sign": {"agree": 3, "disagree": 0}, "on_each_pair's_order": {"agree": 3, "disagree": 0}}, "HISS against HSE06": {"on_each_member's_sign": {"agree": 3, "disagree": 0}, "on_each_pair's_order": {"agree": 3, "disagree": 0}, "mean_difference": -1.27, "mean_absolute_difference_as_percent_of_the_mean_size": 33.5, "mean_absolute_difference_in_changes_between_members_as_percent_of_their_mean_size": 13.1}, "r²SCAN against HSE06": {"on_each_member's_sign": {"agree": 2, "disagree": 0}, "on_each_pair's_order": {"agree": 1, "disagree": 0}, "mean_difference": 1.87, "mean_absolute_difference_as_percent_of_the_mean_size": 46.0, "mean_absolute_difference_in_changes_between_members_as_percent_of_their_mean_size": 44.6}}}, {"quantity": "the level +3/+2, in eV over the valence edge of amorphous InGaZnO₄", "methods_and_checks": ["Plane-wave PAW DFT, with waves that fade out about a cutoff of 510 eV and end at 561, the one k-point (¼, ¼, ¼) and 0.01 eV of Gaussian smearing. The meta-GGA r²SCAN and the screened hybrid HSE06 each relaxed all the atoms, at a fixed lattice. Each cell is a periodic stack of 200 to 350 atoms or so, and a charge's images are corrected for in a model of layered dielectrics. Each charge has the lowest form that a search found near that site with the charge kept at the defect. Where a level lies outside the stack's gap, one of its charges is only metastable, and may lie several eV over a form that gives its carrier to the bands. A layer's band edges are calculated apart, in the same functional on a k-mesh, and lined up by the potential at its inner atoms. They are the bulk material's, and lack a thin layer's confinement, though a monolayer's are those of the lone sheet. A crystal's have r²SCAN's shift from spin–orbit coupling, which nothing else has, and a glass's lie in the tails of its bands. Against 10 measured levels of dangling bonds at Si and SiC under SiO₂, HSE06 was 0.58 eV off on average (28% of the gap). That failed our check, as it did no better between like cases than predicting no change. On Si its +1/0 levels were on average 0.31 eV too low (28%), and its 0/−1 levels 0.13 eV too high (12%). On SiC those of a C adatom over a second-layer C, which may not be the measured centre, were 2.01 eV too high (62%). Against 46 measured levels of main-group defects in bulk crystals, placed in the middle of such stacks' channels, HSE06 gave a value for 43, and was 0.13 eV off on average (7% of the gap). That missed our marks, but beat predicting no change between like cases. Against 24 measured levels of transition metals placed likewise, HSE06 was 0.18 eV off on average (13% of the gap). That passed our check. Against 9 measured levels in insulators, which are less surely assigned, HSE06 gave a value for 7, and was 0.54 eV off on average (8% of the insulator's calculated gap), mostly too low. That missed our marks, but beat predicting no change between like cases. Against 36 measured valence offsets at insulators, HSE06 was 0.73 eV off on average (36% of their size), mostly too low. That missed our marks, but beat predicting no change between like cases. HSE06's isotropic hyperfine couplings were a median of 22% from 9 measured ones. That missed our marks, but beat predicting no change between like cases."], "members": [{"member": "in charge +3, 4.3 Å into the amorphous HfO₂ from interface 1, amorphous InGaZnO₄ under amorphous HfO₂; in charge +2, 4.0 Å into the amorphous HfO₂ from interface 1, amorphous InGaZnO₄ under amorphous HfO₂ (started beside O254)", "note": "Its own record counts from the other face of amorphous InGaZnO₄, whose edge differs by -0.06 eV in HSE06. In charge +2 the atoms ended in different forms in HSE06 and r²SCAN, so part of their difference is one of structure. A cell of twice the area moves HSE06's energy of charge +2 by -0.21 eV, so the values aren't converged to better than that. In a cell of twice the area, charge +2 relaxed to other bonds, which is part of its change there.", "HSE06": 3.81, "HISS": 4.43, "TASK": 3.33, "r²SCAN": 3.7}, {"member": "in charge +3, 3.1 Å into the amorphous HfO₂ from interface 2, amorphous InGaZnO₄ over amorphous HfO₂; in charge +2, 3.6 Å into the amorphous HfO₂ from interface 2, amorphous InGaZnO₄ over amorphous HfO₂ (started beside O244)", "note": "In HSE06 these two charges are never the lowest together. In HSE06 these atoms have left their sites in the clean stack, by up to 2.0 Å: in charge +3, Hf157. The energies and levels of such a charge include that rearrangement. In HSE06's charge +3 the added atom has pushed one of the stack's own over 2 Å away. The place given is the added atom's, and the trap may lie several Å from it. In HSE06's charge +3 and +2 the atoms that have moved or rebonded reach nearly or right across the cell, so that form may need its own periodic images. ", "HSE06": 4.09, "HISS": 4.86, "TASK": 3.23, "r²SCAN": 3.19}, {"member": "in charge +3, 0.3 Å into the amorphous InGaZnO₄ from interface 2, amorphous InGaZnO₄ over amorphous HfO₂; in charge +2, 1.1 Å into the amorphous InGaZnO₄ from interface 2, amorphous InGaZnO₄ over amorphous HfO₂ (started beside O107)", "note": "In HSE06 these two charges are never the lowest together. In HSE06 these atoms have left their sites in the clean stack, by up to 2.2 Å: in charge +3, Zn53. The energies and levels of such a charge include that rearrangement. In HSE06's charge +3 the added atom has pushed one of the stack's own over 2 Å away. The place given is the added atom's, and the trap may lie several Å from it. A cell of twice the area moves HSE06's energy of charge +2 by -0.18 eV, so the values aren't converged to better than that. In HSE06's charge +1 the atoms that have moved or rebonded reach nearly or right across the cell, so that form may need its own periodic images. ", "HSE06": 3.72, "HISS": 4.34, "TASK": 3.34}], "agreement": {"margin": 0.05, "HISS against HSE06": {"on_each_member's_sign": {"agree": 3, "disagree": 0}, "on_each_pair's_order": {"agree": 3, "disagree": 0}, "mean_difference": 0.67, "mean_absolute_difference_as_percent_of_the_mean_size": 17.3, "mean_absolute_difference_in_changes_between_members_as_percent_of_their_mean_size": 40.5}, "TASK against HSE06": {"on_each_member's_sign": {"agree": 3, "disagree": 0}, "on_each_pair's_order": {"agree": 0, "disagree": 2, "too_close_to_tell": 1}, "mean_difference": -0.573, "mean_absolute_difference_as_percent_of_the_mean_size": 14.8, "mean_absolute_difference_in_changes_between_members_as_percent_of_their_mean_size": 129.7}, "r²SCAN against HSE06": {"on_each_member's_sign": {"agree": 2, "disagree": 0}, "on_each_pair's_order": {"agree": 0, "disagree": 1}, "mean_difference": -0.505, "mean_absolute_difference_as_percent_of_the_mean_size": 12.8, "mean_absolute_difference_in_changes_between_members_as_percent_of_their_mean_size": 282.1}}}, {"quantity": "the formation energy of charge +3, in eV, with atoms exchanged with their elements and the Fermi level at the valence edge of amorphous InGaZnO₄", "methods_and_checks": ["Plane-wave PAW DFT, with waves that fade out about a cutoff of 510 eV and end at 561, the one k-point (¼, ¼, ¼) and 0.01 eV of Gaussian smearing. The meta-GGA r²SCAN and the screened hybrid HSE06 each relaxed all the atoms, at a fixed lattice. Each cell is a periodic stack of 200 to 350 atoms or so, and a charge's images are corrected for in a model of layered dielectrics. Each charge has the lowest form that a search found near that site with the charge kept at the defect. Where a level lies outside the stack's gap, one of its charges is only metastable, and may lie several eV over a form that gives its carrier to the bands. A layer's band edges are calculated apart, in the same functional on a k-mesh, and lined up by the potential at its inner atoms. They are the bulk material's, and lack a thin layer's confinement, though a monolayer's are those of the lone sheet. A crystal's have r²SCAN's shift from spin–orbit coupling, which nothing else has, and a glass's lie in the tails of its bands. Against 10 measured levels of dangling bonds at Si and SiC under SiO₂, HSE06 was 0.58 eV off on average (28% of the gap). That failed our check, as it did no better between like cases than predicting no change. On Si its +1/0 levels were on average 0.31 eV too low (28%), and its 0/−1 levels 0.13 eV too high (12%). On SiC those of a C adatom over a second-layer C, which may not be the measured centre, were 2.01 eV too high (62%). Against 46 measured levels of main-group defects in bulk crystals, placed in the middle of such stacks' channels, HSE06 gave a value for 43, and was 0.13 eV off on average (7% of the gap). That missed our marks, but beat predicting no change between like cases. Against 24 measured levels of transition metals placed likewise, HSE06 was 0.18 eV off on average (13% of the gap). That passed our check. Against 9 measured levels in insulators, which are less surely assigned, HSE06 gave a value for 7, and was 0.54 eV off on average (8% of the insulator's calculated gap), mostly too low. That missed our marks, but beat predicting no change between like cases. Against 36 measured valence offsets at insulators, HSE06 was 0.73 eV off on average (36% of their size), mostly too low. That missed our marks, but beat predicting no change between like cases. HSE06's isotropic hyperfine couplings were a median of 22% from 9 measured ones. That missed our marks, but beat predicting no change between like cases."], "members": [{"member": "4.3 Å into the amorphous HfO₂ from interface 1, amorphous InGaZnO₄ under amorphous HfO₂ (started beside O254)", "note": "Its own record counts from the other face of amorphous InGaZnO₄, whose edge differs by -0.06 eV in HSE06. In charge +2 the atoms ended in different forms in HSE06 and r²SCAN, so part of their difference is one of structure. A cell of twice the area moves HSE06's energy of charge +2 by -0.21 eV, so the values aren't converged to better than that. In a cell of twice the area, charge +2 relaxed to other bonds, which is part of its change there.", "HSE06": -8.94, "HISS": -11.01, "r²SCAN": -6.49}, {"member": "3.1 Å into the amorphous HfO₂ from interface 2, amorphous InGaZnO₄ over amorphous HfO₂ (started beside O244)", "note": "In HSE06 these atoms have left their sites in the clean stack, by up to 2.0 Å: in charge +3, Hf157. The energies and levels of such a charge include that rearrangement. In HSE06's charge +3 the added atom has pushed one of the stack's own over 2 Å away. The place given is the added atom's, and the trap may lie several Å from it. In HSE06's charge +3 and +2 the atoms that have moved or rebonded reach nearly or right across the cell, so that form may need its own periodic images. ", "HSE06": -7.1, "HISS": -9.03, "r²SCAN": -4.8}, {"member": "0.3 Å into the amorphous InGaZnO₄ from interface 2, amorphous InGaZnO₄ over amorphous HfO₂ (started beside O107)", "note": "In HSE06 these atoms have left their sites in the clean stack, by up to 2.2 Å: in charge +3, Zn53. The energies and levels of such a charge include that rearrangement. In HSE06's charge +3 the added atom has pushed one of the stack's own over 2 Å away. The place given is the added atom's, and the trap may lie several Å from it. A cell of twice the area moves HSE06's energy of charge +2 by -0.18 eV, so the values aren't converged to better than that. In HSE06's charge +1 the atoms that have moved or rebonded reach nearly or right across the cell, so that form may need its own periodic images. ", "HSE06": -6.89, "HISS": -8.72, "r²SCAN": -4.73}, {"member": "0.4 Å into the amorphous InGaZnO₄ from interface 2, amorphous InGaZnO₄ over amorphous HfO₂ (started beside O186)", "note": "In HSE06 these atoms have left their sites in the clean stack, by up to 1.6 Å: in charge +3, Zn53. The energies and levels of such a charge include that rearrangement. In charge +3 the atoms ended in different forms in HSE06 and r²SCAN, so part of their difference is one of structure.", "HSE06": -7.05, "HISS": -8.97, "r²SCAN": -4.82}, {"member": "3.8 Å into the amorphous InGaZnO₄ from interface 2, amorphous InGaZnO₄ over amorphous HfO₂ (started beside O234)", "note": "In HSE06 these atoms have left their sites in the clean stack, by up to 3.3 Å: in charge +3, Ga6. The energies and levels of such a charge include that rearrangement. In HSE06's charge +3 the stack has rebonded well beyond the defect, and an atom over 5 Å away has moved by over 1 Å. Its energy and levels include that rearrangement. In HSE06's charge +3 the added atom has pushed one of the stack's own over 2 Å away. The place given is the added atom's, and the trap may lie several Å from it. In HSE06's charge +3 the atoms that have moved or rebonded reach nearly or right across the cell, so that form may need its own periodic images. ", "HSE06": -7.61, "HISS": -9.42, "r²SCAN": -5.55}, {"member": "6.8 Å into the amorphous InGaZnO₄ from interface 2, amorphous InGaZnO₄ over amorphous HfO₂ (started beside O253)", "HSE06": -6.37, "HISS": -8.21, "r²SCAN": -4.17}], "agreement": {"margin": 0.05, "all methods": {"on_each_member's_sign": {"agree": 6, "disagree": 0}, "on_each_pair's_order": {"agree": 14, "disagree": 0, "too_close_to_tell": 1}}, "HISS against HSE06": {"on_each_member's_sign": {"agree": 6, "disagree": 0}, "on_each_pair's_order": {"agree": 14, "disagree": 0, "too_close_to_tell": 1}, "mean_difference": -1.9, "mean_absolute_difference_as_percent_of_the_mean_size": 25.9, "mean_absolute_difference_in_changes_between_members_as_percent_of_their_mean_size": 11.2}, "r²SCAN against HSE06": {"on_each_member's_sign": {"agree": 6, "disagree": 0}, "on_each_pair's_order": {"agree": 14, "disagree": 0, "too_close_to_tell": 1}, "mean_difference": 2.23, "mean_absolute_difference_as_percent_of_the_mean_size": 30.5, "mean_absolute_difference_in_changes_between_members_as_percent_of_their_mean_size": 15.9}}}, {"quantity": "the level +2/+1, in eV over the valence edge of amorphous InGaZnO₄", "methods_and_checks": ["Plane-wave PAW DFT, with waves that fade out about a cutoff of 510 eV and end at 561, the one k-point (¼, ¼, ¼) and 0.01 eV of Gaussian smearing. The meta-GGA r²SCAN and the screened hybrid HSE06 each relaxed all the atoms, at a fixed lattice. Each cell is a periodic stack of 200 to 350 atoms or so, and a charge's images are corrected for in a model of layered dielectrics. Each charge has the lowest form that a search found near that site with the charge kept at the defect. Where a level lies outside the stack's gap, one of its charges is only metastable, and may lie several eV over a form that gives its carrier to the bands. A layer's band edges are calculated apart, in the same functional on a k-mesh, and lined up by the potential at its inner atoms. They are the bulk material's, and lack a thin layer's confinement, though a monolayer's are those of the lone sheet. A crystal's have r²SCAN's shift from spin–orbit coupling, which nothing else has, and a glass's lie in the tails of its bands. Against 10 measured levels of dangling bonds at Si and SiC under SiO₂, HSE06 was 0.58 eV off on average (28% of the gap). That failed our check, as it did no better between like cases than predicting no change. On Si its +1/0 levels were on average 0.31 eV too low (28%), and its 0/−1 levels 0.13 eV too high (12%). On SiC those of a C adatom over a second-layer C, which may not be the measured centre, were 2.01 eV too high (62%). Against 46 measured levels of main-group defects in bulk crystals, placed in the middle of such stacks' channels, HSE06 gave a value for 43, and was 0.13 eV off on average (7% of the gap). That missed our marks, but beat predicting no change between like cases. Against 24 measured levels of transition metals placed likewise, HSE06 was 0.18 eV off on average (13% of the gap). That passed our check. Against 9 measured levels in insulators, which are less surely assigned, HSE06 gave a value for 7, and was 0.54 eV off on average (8% of the insulator's calculated gap), mostly too low. That missed our marks, but beat predicting no change between like cases. Against 36 measured valence offsets at insulators, HSE06 was 0.73 eV off on average (36% of their size), mostly too low. That missed our marks, but beat predicting no change between like cases. HSE06's isotropic hyperfine couplings were a median of 22% from 9 measured ones. That missed our marks, but beat predicting no change between like cases."], "members": [{"member": "in charge +2, 4.0 Å into the amorphous HfO₂ from interface 1, amorphous InGaZnO₄ under amorphous HfO₂; in charge +1, 4.8 Å into the amorphous HfO₂ from interface 1, amorphous InGaZnO₄ under amorphous HfO₂ (started beside O254)", "note": "Its own record counts from the other face of amorphous InGaZnO₄, whose edge differs by -0.06 eV in HSE06. In charge +2 the atoms ended in different forms in HSE06 and r²SCAN, so part of their difference is one of structure. A cell of twice the area moves HSE06's energy of charge +2 by -0.21 eV, so the values aren't converged to better than that. In a cell of twice the area, charge +2 relaxed to other bonds, which is part of its change there.", "HSE06": 3.84, "HISS": 4.6, "TASK": 3.18, "r²SCAN": 2.11}, {"member": "in charge +2, 3.6 Å into the amorphous HfO₂ from interface 2, amorphous InGaZnO₄ over amorphous HfO₂; in charge +1, 2.3 Å into the amorphous HfO₂ from interface 2, amorphous InGaZnO₄ over amorphous HfO₂ (started beside O244)", "note": "In HSE06 these two charges are never the lowest together. In HSE06 these atoms have left their sites in the clean stack, by up to 2.0 Å: in charge +3, Hf157. The energies and levels of such a charge include that rearrangement. In HSE06's charge +3 the added atom has pushed one of the stack's own over 2 Å away. The place given is the added atom's, and the trap may lie several Å from it. In HSE06's charge +3 and +2 the atoms that have moved or rebonded reach nearly or right across the cell, so that form may need its own periodic images. ", "HSE06": 2.56, "HISS": 3.1, "TASK": 2.14, "r²SCAN": 1.74}, {"member": "in charge +2, 1.1 Å into the amorphous InGaZnO₄ from interface 2, amorphous InGaZnO₄ over amorphous HfO₂; in charge +1, 1.2 Å into the amorphous InGaZnO₄ from interface 2, amorphous InGaZnO₄ over amorphous HfO₂ (started beside O107)", "note": "In HSE06 these two charges are never the lowest together. In HSE06 these atoms have left their sites in the clean stack, by up to 2.2 Å: in charge +3, Zn53. The energies and levels of such a charge include that rearrangement. In HSE06's charge +3 the added atom has pushed one of the stack's own over 2 Å away. The place given is the added atom's, and the trap may lie several Å from it. A cell of twice the area moves HSE06's energy of charge +2 by -0.18 eV, so the values aren't converged to better than that. In HSE06's charge +1 the atoms that have moved or rebonded reach nearly or right across the cell, so that form may need its own periodic images. ", "HSE06": 2.61, "HISS": 3.16, "TASK": 2.15}], "agreement": {"margin": 0.05, "HISS against HSE06": {"on_each_member's_sign": {"agree": 3, "disagree": 0}, "on_each_pair's_order": {"agree": 2, "disagree": 0, "too_close_to_tell": 1}, "mean_difference": 0.617, "mean_absolute_difference_as_percent_of_the_mean_size": 20.5, "mean_absolute_difference_in_changes_between_members_as_percent_of_their_mean_size": 17.2}, "TASK against HSE06": {"on_each_member's_sign": {"agree": 3, "disagree": 0}, "on_each_pair's_order": {"agree": 2, "disagree": 0, "too_close_to_tell": 1}, "mean_difference": -0.513, "mean_absolute_difference_as_percent_of_the_mean_size": 17.1, "mean_absolute_difference_in_changes_between_members_as_percent_of_their_mean_size": 18.7}, "r²SCAN against HSE06": {"on_each_member's_sign": {"agree": 2, "disagree": 0}, "on_each_pair's_order": {"agree": 1, "disagree": 0}, "mean_difference": -1.27, "mean_absolute_difference_as_percent_of_the_mean_size": 39.8, "mean_absolute_difference_in_changes_between_members_as_percent_of_their_mean_size": 71.1}}}, {"quantity": "the formation energy of charge +1, in eV, with atoms exchanged with their elements and the Fermi level at the valence edge of amorphous InGaZnO₄", "methods_and_checks": ["Plane-wave PAW DFT, with waves that fade out about a cutoff of 510 eV and end at 561, the one k-point (¼, ¼, ¼) and 0.01 eV of Gaussian smearing. The meta-GGA r²SCAN and the screened hybrid HSE06 each relaxed all the atoms, at a fixed lattice. Each cell is a periodic stack of 200 to 350 atoms or so, and a charge's images are corrected for in a model of layered dielectrics. Each charge has the lowest form that a search found near that site with the charge kept at the defect. Where a level lies outside the stack's gap, one of its charges is only metastable, and may lie several eV over a form that gives its carrier to the bands. A layer's band edges are calculated apart, in the same functional on a k-mesh, and lined up by the potential at its inner atoms. They are the bulk material's, and lack a thin layer's confinement, though a monolayer's are those of the lone sheet. A crystal's have r²SCAN's shift from spin–orbit coupling, which nothing else has, and a glass's lie in the tails of its bands. Against 10 measured levels of dangling bonds at Si and SiC under SiO₂, HSE06 was 0.58 eV off on average (28% of the gap). That failed our check, as it did no better between like cases than predicting no change. On Si its +1/0 levels were on average 0.31 eV too low (28%), and its 0/−1 levels 0.13 eV too high (12%). On SiC those of a C adatom over a second-layer C, which may not be the measured centre, were 2.01 eV too high (62%). Against 46 measured levels of main-group defects in bulk crystals, placed in the middle of such stacks' channels, HSE06 gave a value for 43, and was 0.13 eV off on average (7% of the gap). That missed our marks, but beat predicting no change between like cases. Against 24 measured levels of transition metals placed likewise, HSE06 was 0.18 eV off on average (13% of the gap). That passed our check. Against 9 measured levels in insulators, which are less surely assigned, HSE06 gave a value for 7, and was 0.54 eV off on average (8% of the insulator's calculated gap), mostly too low. That missed our marks, but beat predicting no change between like cases. Against 36 measured valence offsets at insulators, HSE06 was 0.73 eV off on average (36% of their size), mostly too low. That missed our marks, but beat predicting no change between like cases. HSE06's isotropic hyperfine couplings were a median of 22% from 9 measured ones. That missed our marks, but beat predicting no change between like cases."], "members": [{"member": "4.8 Å into the amorphous HfO₂ from interface 1, amorphous InGaZnO₄ under amorphous HfO₂ (started beside O254)", "note": "Its own record counts from the other face of amorphous InGaZnO₄, whose edge differs by -0.06 eV in HSE06. In charge +2 the atoms ended in different forms in HSE06 and r²SCAN, so part of their difference is one of structure. A cell of twice the area moves HSE06's energy of charge +2 by -0.21 eV, so the values aren't converged to better than that. In a cell of twice the area, charge +2 relaxed to other bonds, which is part of its change there.", "HSE06": -1.3, "HISS": -1.98, "r²SCAN": -0.66}, {"member": "2.3 Å into the amorphous HfO₂ from interface 2, amorphous InGaZnO₄ over amorphous HfO₂ (started beside O244)", "note": "In HSE06 these atoms have left their sites in the clean stack, by up to 2.0 Å: in charge +3, Hf157. The energies and levels of such a charge include that rearrangement. In HSE06's charge +3 the added atom has pushed one of the stack's own over 2 Å away. The place given is the added atom's, and the trap may lie several Å from it. In HSE06's charge +3 and +2 the atoms that have moved or rebonded reach nearly or right across the cell, so that form may need its own periodic images. ", "HSE06": -0.45, "HISS": -1.07, "r²SCAN": 0.13}, {"member": "1.2 Å into the amorphous InGaZnO₄ from interface 2, amorphous InGaZnO₄ over amorphous HfO₂ (started beside O107)", "note": "In HSE06 these atoms have left their sites in the clean stack, by up to 2.2 Å: in charge +3, Zn53. The energies and levels of such a charge include that rearrangement. In HSE06's charge +3 the added atom has pushed one of the stack's own over 2 Å away. The place given is the added atom's, and the trap may lie several Å from it. A cell of twice the area moves HSE06's energy of charge +2 by -0.18 eV, so the values aren't converged to better than that. In HSE06's charge +1 the atoms that have moved or rebonded reach nearly or right across the cell, so that form may need its own periodic images. ", "HSE06": -0.56, "HISS": -1.22, "r²SCAN": 0.0}], "agreement": {"margin": 0.05, "all methods": {"on_each_member's_sign": {"agree": 1, "disagree": 1, "too_close_to_tell": 1}, "on_each_pair's_order": {"agree": 3, "disagree": 0}}, "HISS against HSE06": {"on_each_member's_sign": {"agree": 3, "disagree": 0}, "on_each_pair's_order": {"agree": 3, "disagree": 0}, "mean_difference": -0.653, "mean_absolute_difference_as_percent_of_the_mean_size": 84.8, "mean_absolute_difference_in_changes_between_members_as_percent_of_their_mean_size": 7.1}, "r²SCAN against HSE06": {"on_each_member's_sign": {"agree": 1, "disagree": 1, "too_close_to_tell": 1}, "on_each_pair's_order": {"agree": 3, "disagree": 0}, "mean_difference": 0.593, "mean_absolute_difference_as_percent_of_the_mean_size": 77.1, "mean_absolute_difference_in_changes_between_members_as_percent_of_their_mean_size": 9.4}}}, {"quantity": "the level +3/+1, in eV over the valence edge of amorphous InGaZnO₄", "methods_and_checks": ["Plane-wave PAW DFT, with waves that fade out about a cutoff of 510 eV and end at 561, the one k-point (¼, ¼, ¼) and 0.01 eV of Gaussian smearing. The meta-GGA r²SCAN and the screened hybrid HSE06 each relaxed all the atoms, at a fixed lattice. Each cell is a periodic stack of 200 to 350 atoms or so, and a charge's images are corrected for in a model of layered dielectrics. Each charge has the lowest form that a search found near that site with the charge kept at the defect. Where a level lies outside the stack's gap, one of its charges is only metastable, and may lie several eV over a form that gives its carrier to the bands. A layer's band edges are calculated apart, in the same functional on a k-mesh, and lined up by the potential at its inner atoms. They are the bulk material's, and lack a thin layer's confinement, though a monolayer's are those of the lone sheet. A crystal's have r²SCAN's shift from spin–orbit coupling, which nothing else has, and a glass's lie in the tails of its bands. Against 10 measured levels of dangling bonds at Si and SiC under SiO₂, HSE06 was 0.58 eV off on average (28% of the gap). That failed our check, as it did no better between like cases than predicting no change. On Si its +1/0 levels were on average 0.31 eV too low (28%), and its 0/−1 levels 0.13 eV too high (12%). On SiC those of a C adatom over a second-layer C, which may not be the measured centre, were 2.01 eV too high (62%). Against 46 measured levels of main-group defects in bulk crystals, placed in the middle of such stacks' channels, HSE06 gave a value for 43, and was 0.13 eV off on average (7% of the gap). That missed our marks, but beat predicting no change between like cases. Against 24 measured levels of transition metals placed likewise, HSE06 was 0.18 eV off on average (13% of the gap). That passed our check. Against 9 measured levels in insulators, which are less surely assigned, HSE06 gave a value for 7, and was 0.54 eV off on average (8% of the insulator's calculated gap), mostly too low. That missed our marks, but beat predicting no change between like cases. Against 36 measured valence offsets at insulators, HSE06 was 0.73 eV off on average (36% of their size), mostly too low. That missed our marks, but beat predicting no change between like cases. HSE06's isotropic hyperfine couplings were a median of 22% from 9 measured ones. That missed our marks, but beat predicting no change between like cases."], "members": [{"member": "in charge +3, 3.1 Å into the amorphous HfO₂ from interface 2, amorphous InGaZnO₄ over amorphous HfO₂; in charge +1, 2.3 Å into the amorphous HfO₂ from interface 2, amorphous InGaZnO₄ over amorphous HfO₂ (started beside O244)", "note": "In HSE06 these atoms have left their sites in the clean stack, by up to 2.0 Å: in charge +3, Hf157. The energies and levels of such a charge include that rearrangement. In HSE06's charge +3 the added atom has pushed one of the stack's own over 2 Å away. The place given is the added atom's, and the trap may lie several Å from it. In HSE06's charge +3 and +2 the atoms that have moved or rebonded reach nearly or right across the cell, so that form may need its own periodic images. ", "HSE06": 3.33, "HISS": 3.98, "TASK": 2.69, "r²SCAN": 2.46}, {"member": "in charge +3, 0.3 Å into the amorphous InGaZnO₄ from interface 2, amorphous InGaZnO₄ over amorphous HfO₂; in charge +1, 1.2 Å into the amorphous InGaZnO₄ from interface 2, amorphous InGaZnO₄ over amorphous HfO₂ (started beside O107)", "note": "In HSE06 these atoms have left their sites in the clean stack, by up to 2.2 Å: in charge +3, Zn53. The energies and levels of such a charge include that rearrangement. In HSE06's charge +3 the added atom has pushed one of the stack's own over 2 Å away. The place given is the added atom's, and the trap may lie several Å from it. A cell of twice the area moves HSE06's energy of charge +2 by -0.18 eV, so the values aren't converged to better than that. In HSE06's charge +1 the atoms that have moved or rebonded reach nearly or right across the cell, so that form may need its own periodic images. ", "HSE06": 3.17, "HISS": 3.75, "TASK": 2.74, "r²SCAN": 2.36}], "agreement": {"margin": 0.05, "HISS against HSE06": {"on_each_member's_sign": {"agree": 2, "disagree": 0}, "on_each_pair's_order": {"agree": 1, "disagree": 0}, "mean_difference": 0.615, "mean_absolute_difference_as_percent_of_the_mean_size": 18.9, "mean_absolute_difference_in_changes_between_members_as_percent_of_their_mean_size": 43.7}, "TASK against HSE06": {"on_each_member's_sign": {"agree": 2, "disagree": 0}, "on_each_pair's_order": {"agree": 0, "disagree": 0, "too_close_to_tell": 1}, "mean_difference": -0.535, "mean_absolute_difference_as_percent_of_the_mean_size": 16.5, "mean_absolute_difference_in_changes_between_members_as_percent_of_their_mean_size": 131.3}, "r²SCAN against HSE06": {"on_each_member's_sign": {"agree": 2, "disagree": 0}, "on_each_pair's_order": {"agree": 1, "disagree": 0}, "mean_difference": -0.84, "mean_absolute_difference_as_percent_of_the_mean_size": 25.8, "mean_absolute_difference_in_changes_between_members_as_percent_of_their_mean_size": 37.5}}}]}